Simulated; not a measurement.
{"formula": "ErSi", "space_group": "Cmcm", "property": "Bader charges", "method": {"name": "r²SCAN, with Bader's analysis of the density", "program": "our DFT code", "known_error": "In our tests on ten compounds of lanthanides with 4f in the core, our DFT code's charge on the lanthanide was 0.03 to 0.08 e higher than VASP's, and no other element's differed by more."}, "notes": ["A Bader charge is not an oxidation state: in a salt it's usually smaller, and in an alloy it also counts how the atoms share the space.", "Our own script averages the atoms' charges, and gives any maximum of the density on a bond between two like atoms of a non-metal or metalloid to those atoms.", "Electrons between the atoms, as in an electride, count as an atom's unless the density has a maximum there.", "The remaining notes are on the crystal's structure and ground state.", "Er is calculated as trivalent, with its 4f electrons held in the core, so their moment and levels are left out. Its PAW file is pslibrary's, regenerated with an added f projector that was set by agreement with VASP."], "structure": {"cell": {"a": 4.221, "b": 10.402, "c": 3.795}, "sites": [["Er", "4c", 0, 0.1403, 0.25], ["Si", "4c", 0, 0.423, 0.25]], "relaxed_in": "r²SCAN", "starting_structure": "a measured one from the Crystallography Open Database"}, "values": {"mean_charges_e": {"Er": 1.42, "Si": -1.42}, "mean_basin_volumes_Å3": {"Er": 17.0, "Si": 24.7}}, "ground_state": {"method": "r²SCAN", "program": "our DFT code", "energy_above_hull_meV_per_atom": 0, "magnetic_order_without_4f_moments": "none"}, "run_times": {"this_property": ["Our DFT code, r²SCAN single point with Bader charges (4 atoms, 2,600 k-points): 20 s on 4 vCPUs (AMD EPYC)."]}}